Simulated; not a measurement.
{"formula": "C16H20INO2", "space_group": "P-1", "property": "relaxed structure and formation energy", "method": {"name": "r²SCAN+rVV10", "program": "dft", "known_error": "On molecular and organic crystals with hydrogen in our tests, none with a Hubbard U, it put 14 formation energies 0.1 eV per atom below their measured enthalpies, and made volumes 5% too small, on average. Its competing phases and elements may have used any of our builds. Put on one zero, their energies agreed within 0.13 meV per atom in nine of ten, but about one magnetic run in fifty ended in another state."}, "notes": ["The values with spin–orbit coupling rest on a further run, with no atom moved. All the others leave it out.", "The hull is built from a list of measured and predicted phases of these elements, in the same method. Most of those were relaxed by a learned potential and then loosely by DFT, which in a few left the potential's cell as it was.", "The formation energy leaves out zero-point energy, which matters with so much hydrogen.", "The cohesive energy is relative to free atoms, and not to free molecules.", "An organic compound can lie far above the hull and still keep, since its bonds change only over high barriers.", "The groups are judged by their atoms' distances, and leave out bonds to metals.", "A label such as C1 counts that element's sites, in the structure's order.", "The formation energy is relative to graphite, H₂ molecules, O₂ molecules, N₂ molecules and solid I₂.", "Our list of phases has no other structure of this formula, so none was compared."], "caution": "Some of these results are doubtful; see the notes after them.", "structure": {"cell": {"a": 6.835, "b": 10.121, "c": 11.391, "alpha": 101.73, "beta": 95.88, "gamma": 93.2}, "sites": [["C", "2i", 0.0858, 0.3326, 0.4487], ["C", "2i", 0.1413, 0.3236, 0.5779], ["C", "2i", 0.1607, 0.1519, 0.693], ["C", "2i", 0.1977, 0.2474, 0.8019], ["C", "2i", 0.1527, 0.0132, 0.6936], ["C", "2i", 0.2272, 0.2024, 0.9091], ["C", "2i", 0.1829, 0.9702, 0.8006], ["C", "2i", 0.2228, 0.0641, 0.9113], ["C", "2i", 0.2577, 0.0259, 0.0261], ["C", "2i", 0.2625, 0.8982, 0.0453], ["C", "2i", 0.294, 0.869, 0.1637], ["C", "2i", 0.3097, 0.9684, 0.2706], ["C", "2i", 0.2906, 0.6272, 0.0682], ["C", "2i", 0.3304, 0.935, 0.382], ["C", "2i", 0.329, 0.7039, 0.2849], ["C", "2i", 0.342, 0.7998, 0.3901], ["H", "2i", 0.0426, 0.3774, 0.6377], ["H", "2i", 0.0712, 0.6945, 0.5802], ["H", "2i", 0.091, 0.6103, 0.7846], ["H", "2i", 0.1199, 0.4363, 0.4392], ["H", "2i", 0.1348, 0.3772, 0.215], ["H", "2i", 0.2027, 0.355, 0.8037], ["H", "2i", 0.1181, 0.9415, 0.6082], ["H", "2i", 0.1428, 0.6169, 0.0194], ["H", "2i", 0.1726, 0.2674, 0.3893], ["H", "2i", 0.2543, 0.2755, 0.9943], ["H", "2i", 0.1775, 0.8625, 0.7983], ["H", "2i", 0.2852, 0.1113, 0.1025], ["H", "2i", 0.2921, 0.3667, 0.6107], ["H", "2i", 0.2399, 0.8134, 0.9688], ["H", "2i", 0.3039, 0.0733, 0.2643], ["H", "2i", 0.334, 0.014, 0.4623], ["H", "2i", 0.3213, 0.5344, 0.0981], ["H", "2i", 0.3394, 0.5971, 0.2833], ["H", "2i", 0.361, 0.7685, 0.4759], ["H", "2i", 0.3974, 0.6494, 0.0086], ["O", "2i", 0.0222, 0.4124, 0.1761], ["O", "2i", 0.1276, 0.1826, 0.5833], ["N", "2i", 0.3051, 0.7373, 0.1755], ["I", "2i", 0.4665, 0.6511, 0.7371]], "relaxed_in": "r²SCAN+rVV10", "before_relaxation": {"source": "a measured one from the Crystallography Open Database", "space_group": "P-1", "cell": {"a": 6.926, "b": 10.186, "c": 11.63, "alpha": 100.83, "beta": 97.4, "gamma": 92.89}, "sites": [["C", "2i", 0.0951, 0.3291, 0.4462], ["C", "2i", 0.1273, 0.3225, 0.5753], ["C", "2i", 0.1585, 0.1551, 0.6938], ["C", "2i", 0.1712, 0.2494, 0.7986], ["C", "2i", 0.1731, 0.0193, 0.6975], ["C", "2i", 0.2019, 0.2071, 0.905], ["C", "2i", 0.2042, 0.9792, 0.8044], ["C", "2i", 0.2192, 0.0716, 0.9114], ["C", "2i", 0.2478, 0.0331, 0.0277], ["C", "2i", 0.2736, 0.9093, 0.0481], ["C", "2i", 0.3015, 0.8798, 0.165], ["C", "2i", 0.3077, 0.9781, 0.2687], ["C", "2i", 0.3131, 0.6419, 0.0723], ["C", "2i", 0.3261, 0.9426, 0.3781], ["C", "2i", 0.3453, 0.7172, 0.2851], ["C", "2i", 0.3471, 0.8101, 0.3871], ["H", "2i", 0.0233, 0.3631, 0.6145], ["H", "2i", 0.0351, 0.7067, 0.5875], ["H", "2i", 0.0745, 0.613, 0.801], ["H", "2i", 0.1122, 0.4207, 0.4376], ["H", "2i", 0.1235, 0.3853, 0.1984], ["H", "2i", 0.1592, 0.3396, 0.7969], ["H", "2i", 0.1616, 0.956, 0.6275], ["H", "2i", 0.1852, 0.6326, 0.0273], ["H", "2i", 0.1875, 0.2775, 0.4061], ["H", "2i", 0.2116, 0.2703, 0.9749], ["H", "2i", 0.2156, 0.8889, 0.8057], ["H", "2i", 0.2481, 0.101, 0.0935], ["H", "2i", 0.2506, 0.3705, 0.613], ["H", "2i", 0.2734, 0.8395, 0.9837], ["H", "2i", 0.2993, 0.0677, 0.2632], ["H", "2i", 0.3244, 0.0075, 0.4458], ["H", "2i", 0.3401, 0.5594, 0.0975], ["H", "2i", 0.3605, 0.6281, 0.29], ["H", "2i", 0.3621, 0.785, 0.4604], ["H", "2i", 0.4084, 0.663, 0.0241], ["O", "2i", 0.021, 0.4173, 0.1699], ["O", "2i", 0.1292, 0.1828, 0.5835], ["N", "2i", 0.3219, 0.7513, 0.1774], ["I", "2i", 0.4663, 0.6464, 0.7465]]}}, "values": {"formation_energy_eV_per_atom": -0.168, "energy_above_hull_meV_per_atom": 164, "cohesive_energy_eV_per_atom": 4.72, "band_gap_eV": 1.85, "gap_is_direct": true, "least_direct_gap_eV": 1.85, "density_g_per_cm3": 1.67, "volume_Å3_per_atom": 9.56, "magnetic_order": "none", "formation_energy_with_spin_orbit_eV_per_atom": -0.167, "band_gap_with_spin_orbit_eV": 1.84, "least_direct_gap_with_spin_orbit_eV": 1.84, "covalent_groups_of_non_metals_per_formula_unit": {"C16H18NO": 1, "H2O": 1}, "dimensions_of_bonding": 0, "is_polar": false, "nearest_neighbours_Å": {"H–O": 0.97, "C–H": 1.08, "C–N": 1.35, "C–O": 1.35, "C–C": 1.36, "H–I": 2.7}, "neighbours": {"C1": "3 H at 1.09 Å and 1 C at 1.50 Å", "C2": "2 H at 1.09 and 1.10 Å (108° apart), 1 O at 1.44 Å and 1 C at 1.50 Å (O–C–C 108°)", "C3": "1 O at 1.35 Å and 2 C at 1.40 Å", "C4, C5, C6, C7, C9, C10, C12, C14 and C16": "1 H at 1.08 to 1.09 Å and 2 C at 1.36 to 1.44 Å (C–C–C 118 to 127°)", "C8": "3 C (1 at 1.40, 1 at 1.41 and 1 at 1.44 Å)", "C11": "1 N at 1.37 Å and 2 C at 1.40 and 1.44 Å", "C13": "3 H at 1.09 Å and 1 N at 1.47 Å", "C15": "1 H at 1.08 Å, 1 N at 1.35 Å and 1 C at 1.37 Å (N–C–C 122°)", "H1, H2, H4, H6, H7, H8, H9, H10, H11, H12, H13, H14, H15, H16, H17, H18, H19 and H20": "1 C at 1.08 to 1.10 Å", "H3": "1 O at 0.97 Å, facing 1 I at 2.70 Å (O–H···I 162°)", "H5": "1 O at 0.97 Å, facing 1 I at 2.77 Å (O–H···I 154°)", "O1": "2 H at 0.97 Å (106° apart)", "O2": "2 C at 1.35 and 1.44 Å (117° apart)", "N": "3 C (1 at 1.35, 1 at 1.37 and 1 at 1.47 Å)", "I": "2 H at 2.70 and 2.77 Å (150° apart)"}, "lowest_mixture_of_other_formulas": [{"formula": "CH4", "space_group": "I-43m", "share_of_atoms": 0.375, "formation_energy_eV_per_atom": -0.258, "structure_is_from": "the Materials Project"}, {"formula": "C", "share_of_atoms": 0.325}, {"formula": "H2O", "space_group": "R-3", "share_of_atoms": 0.15, "formation_energy_eV_per_atom": -1.067, "structure_is_from": "the Materials Project"}, {"formula": "NH4I", "space_group": "P4/nmm", "share_of_atoms": 0.15, "formation_energy_eV_per_atom": -0.499, "structure_is_from": "the Materials Project"}], "energy_above_that_mixture_meV_per_atom": 164}, "measured": ["Measured at 100 K: a = 6.926 Å, b = 10.186 Å, c = 11.630 Å, α = 100.83°, β = 97.40° and γ = 92.89° (Acta Crystallographica E, 2008; COD 2217309). The relaxed volume is 4.0% smaller. In the measured cell, the relaxed fractional coordinates put every atom but H within 0.21 Å of its measured place, and every H within 0.36 Å. A measured place of H is often rough, above all where it was found with X-rays, which hardly see H and put it too near the atom that it is bonded to."], "notes_on_the_results": {"notes": ["DFT reaches this structure both by itself and after a learned potential has taken the relaxation's first steps. No distortion of lower symmetry was looked for, except any that an order of spins or orbitals brings, so the crystal may be unstable against one.", "The strongest bonds, judged by their lengths, form separate C₁₆H₁₈ON and H₂O groups and single I atoms, and the shortest contact between those is H–O at 2.34 Å. Between atoms other than H it is C–C at 3.24 Å.", "No moments survive from a start with parallel spins.", "The band gap is direct, at Γ.", "In our tests on crystals of molecules, so narrow a gap in r²SCAN+rVV10 was typically 25 to 40% narrower than HSE06's, which may itself be too narrow."]}, "run_times": {"relaxation_and_ground_state": ["The learned potential PET-MAD, first guess at the structure, which DFT may not use (80 atoms): 37 s on 4 vCPUs (Intel Xeon).", "r²SCAN+rVV10 single point, 3 runs (80 atoms, 12 k-points): from 18 s to 54 s (spin-polarised) on 16 vCPUs (Intel Xeon), summing to 95 s.", "r²SCAN+rVV10 relaxation, 4 runs (80 atoms): from 18 s (60 k-points, 2 steps) to 93 s (12 k-points, 15 steps) on 16 vCPUs, summing to 3.0 min.", "r²SCAN+rVV10 single point with band energies, 2 runs (80 atoms, 12 k-points): 23 s (bands at 82 k-points) and 28 s (bands at 7 k-points) on 16 vCPUs.", "r²SCAN+rVV10+SOC single point with band energies (80 atoms, 12 k-points, bands at 11 k-points): 60 s on 16 vCPUs (Intel Xeon).", "Together these used 1.8 vCPU-hours."]}}